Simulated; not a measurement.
{"molecule": "GaMe2(dmae)", "what": "How (2-dimethylaminoethoxo)dimethylgallium ionises, takes up an electron and breaks into ions, in the gas", "formula": "C6H16GaNO", "ligands": {"Me": "methyl", "dmae": "2-dimethylaminoethoxo"}, "about": "Each species is calculated as one molecule in vacuum, in its lowest form found. Molecules are chosen to fill series, and some have never been made.", "series": ["The ions of MMe2(dmae), in the gas", "The ions of GaMe2X, in the gas", "The ions of GaMeₙ(dmae), in the gas", "Ions by the loss of Me from MMe2(dmae), in the gas", "Ions by the loss of Me from GaMe2X, in the gas", "Ions by the loss of dmae from MMe2(dmae), in the gas", "Ions by the loss of X from GaMe2X, in the gas", "Ions by the loss of dmae from GaMeₙ(dmae), in the gas"], "method": {"program": "PySCF 2.15.1, with density fitting. Our own code converges most of its orbitals, by direct minimisation, moves the atoms, and does some of its sums in a faster order.", "structures": "Relaxed in ωB97X-D3(BJ) and def2-TZVP (def2-SVP on C and H past 12 atoms), with core potentials beyond Kr, and with diffuse s and p functions for an anion. Differences of its forces gave the harmonic vibrations. Hirshfeld's charges and spins rest on spherical, spin-restricted Hartree–Fock atoms in their ground configurations, with fractional fillings.", "search": "A neutral's shapes, conformers and spins were searched with the learned potential OrbMol-v2, and then with DFT. Each ion was relaxed in its likely spins, first in def2-SVP, from the neutral's structure, from forms that the potential proposed and, with up to 8 atoms, from stretched and bent ones. It's the lowest form that any start reached, even if its bonds changed. Other isomers weren't searched for, and may lie lower. dmae⁺ was also given a start with a hydrogen moved on to its N. For dmae⁺, a low form with other bonds that the search had passed over was then tried in ωB97M-V. Whatever its spin, such a further form is given only if, with the shared terms, it's over 0.05 eV below the first in ωB97M-V, and below it in another functional too.", "energies": "Differences of single points on those structures, with all electrons and scalar relativity (X2C), in x2c-TZVPPall with diffuse s, p and d functions (on H, x2c-TZVPall with a diffuse s). Each electronic state is the lowest found in ωB97X-D3(BJ), and the other methods start from it. Open shells are unrestricted, and so is a singlet where that was found to lower it. The main method is ωB97M-V, whose VV10 term is added after convergence, and B2GP-PLYP is a double hybrid. Each species has the spin that is lowest in ωB97M-V, unless all three other functionals put another lower. PBE0, and r²SCAN more so, tend to spread a hole or an extra electron too widely, which makes such ions too stable. An anion counts only if it holds its electron, in ωB97M-V and at its own structure, since the energy of one that doesn't depends on the basis.", "shared_terms": "Every method's value includes the same spin–orbit shift, from two-component X2C with Boettger's screening, in a split-valence basis, with 30% exact and 70% non-collinear Slater exchange, whose spin part is scaled where a transition metal's spin would otherwise change. In tests that scaling itself lowered a state by up to 0.14 eV (2% of an ionisation energy), and which states had it isn't recorded. The shift can also miss much of a degenerate level's lowering, which matters most in small radicals of heavy metals. Adiabatic values and thresholds are for 0 K, with the same unscaled zero-point energies. Vertical ones have none. An affinity is positive where the anion lies below the neutral.", "neutrals_whose_search_was_refined_in_PBE0-D3(BJ)_in_dft": ["GaMe2(dmae)", "CH3", "GaMe2", "dmae"]}, "checks_against_measurements": ["On 58 measured vertical ionisation energies of main-group molecules (all closed-shell, and mostly halides, hydrides and organics), ωB97M-V is off by a mean of 0.14 eV (1.3%), which passes the limit of 3% that was set beforehand, as do its trends. It had no case like this one, so this counts as unchecked.", "On 34 measured adiabatic ionisation energies of main-group molecules (mostly small hydrides, halides and alkyls, and none of Ga, In, Sn or Zn), ωB97M-V is off by a mean of 0.16 eV (1.6%), which passes the limit of 3% that was set beforehand, as do its trends. It had no case like this one, so this counts as unchecked.", "On 16 measured thresholds of dissociative ionisation (of halomethanes, three hydrides and three carbonyls), ωB97M-V is off by a mean of 0.25 eV (2.1%), which passes the limit of 3% that was set beforehand, as do its trends. It had no case like this one, so this counts as unchecked.", "Vertical affinities and the other thresholds have no check of their own."], "check_of_the_search": "120 of these molecules, of up to 25 atoms, were drawn at random and calculated again from other starts, with twice the search. Of 63 main-group ones, 59 kept their ionisation energies and adiabatic affinity within 0.05 eV (about 0.5% of an ionisation energy), and in 1 a value changed by over 0.2 eV or only one search found the ion. Of 57 with a transition metal, 54 kept their ionisation energies and adiabatic affinity within 0.05 eV (about 0.5% of an ionisation energy), and in none a value changed by over 0.2 eV or only one search found the ion.", "check_in_a_second_code": "Psi4 1.11 repeated ωB97M-V's single points for 56 small molecules drawn at random, from its own first guess and with no search for the electronic state. Of 99 adiabatic ionisation energies and affinities, 88 agree within 0.02 eV (about 0.2% of an ionisation energy, or 1% of an affinity), and 9 differ by over 0.1 eV. In 8 of those Psi4's total energies are the higher, as they would be if it stopped in a higher state. The median difference is 0.3 meV. ", "ionisation": {"vertical_ionisation_energy": {"eV": {"ωB97M-V": 8.39, "PBE0-D3(BJ)": 8.03, "r²SCAN-D4": 7.81, "B2GP-PLYP-D3(BJ)": 8.52}, "agreement": "They agree on its sign, and span 0.71 eV (8% of ωB97M-V's).", "of_which_eV": {"spin–orbit": 0.0}}, "adiabatic_ionisation_energy": {"eV": {"ωB97M-V": 7.98, "PBE0-D3(BJ)": 7.79, "r²SCAN-D4": 7.64, "B2GP-PLYP-D3(BJ)": 7.88}, "agreement": "They agree on its sign, and span 0.34 eV (4% of ωB97M-V's).", "of_which_eV": {"zero-point": -0.03, "spin–orbit": 0.0}}, "the_ion's_relaxation_from_the_neutral's_structure_in_ωB97M-V_eV": -0.38, "the_orbital_that_is_emptied_in_ωB97M-V": {"percent_on": {"O 2p": 52, "C 2p": 31, "H 1s": 9}, "rms_radius_Å": 2.0, "without_that_electron_it_is_a": "doublet"}}, "attachment": {"notes": ["At the neutral's structure, GaMe2(dmae)⁻ isn't bound in these calculations, so no vertical affinity is given.", "No form of GaMe2(dmae)⁻ was found that holds its electron and lies less than 1 eV above GaMe2(dmae), in ωB97X-D3(BJ) and without zero-point energy.", "With its dipole of 4.8 D in ωB97M-V, the neutral may hold an electron very weakly at its own structure, farther out than these bases reach."]}, "breaking": {"a_threshold_is": "The least energy that an electron has to bring, for two parts at rest in their lowest forms. An ion can appear later than that, since no barrier or rate of breaking is calculated, and attachment happens only at the molecule's resonances, which aren't calculated either. A negative threshold means that the step gives out energy. To break a bond into neutrals or an ion pair, an electron usually has to excite the molecule first, which can take several eV more than the energy given. Only the breaks that are listed were calculated, and another, such as one within a ligand or the loss of H2 or HX, may need less.", "breaks": [{"parts": [{"species": "GaMe(dmae)", "name": "(2-dimethylaminoethoxo)(methyl)gallium", "spins": {"GaMe(dmae)": "doublet", "GaMe(dmae)⁺": "singlet", "GaMe(dmae)⁻": "singlet"}, "in_ωB97M-V_eV": {"adiabatic ionisation energy": 5.09, "adiabatic electron affinity": 0.92}}, {"species": "CH3", "name": "methyl radical", "spins": {"CH3": "doublet", "CH3⁺": "singlet", "CH3⁻": "singlet"}, "in_ωB97M-V_eV": {"adiabatic ionisation energy": 9.74, "adiabatic electron affinity": 0.05}}], "thresholds": [{"bond dissociation energy at 0 K": "GaMe2(dmae) → GaMe(dmae) + CH3", "eV": {"ωB97M-V": 3.33, "PBE0-D3(BJ)": 3.19, "r²SCAN-D4": 3.02, "B2GP-PLYP-D3(BJ)": 3.27}, "agreement": "They agree on its sign, and span 0.31 eV (9% of ωB97M-V's).", "of_which_eV": {"zero-point": -0.19, "spin–orbit": 0.0}}, {"dissociative ionisation": "e⁻ + GaMe2(dmae) → GaMe(dmae)⁺ + CH3 + 2 e⁻", "eV": {"ωB97M-V": 8.42, "PBE0-D3(BJ)": 8.3, "r²SCAN-D4": 8.22, "B2GP-PLYP-D3(BJ)": 8.31}, "agreement": "They agree on its sign, and span 0.20 eV (2% of ωB97M-V's).", "of_which_eV": {"zero-point": -0.13, "spin–orbit": 0.0}, "dissociation_energy_of_GaMe2(dmae)⁺_into_these_in_ωB97M-V_eV": 0.44}, {"dissociative ionisation": "e⁻ + GaMe2(dmae) → GaMe(dmae) + CH3⁺ + 2 e⁻", "eV": {"ωB97M-V": 13.06, "PBE0-D3(BJ)": 13.18, "r²SCAN-D4": 13.17, "B2GP-PLYP-D3(BJ)": 13.04}, "agreement": "They agree on its sign, and span 0.14 eV (1% of ωB97M-V's).", "of_which_eV": {"zero-point": -0.15, "spin–orbit": 0.0}, "dissociation_energy_of_GaMe2(dmae)⁺_into_these_in_ωB97M-V_eV": 5.08}, {"dissociative attachment": "e⁻ + GaMe2(dmae) → GaMe(dmae)⁻ + CH3", "eV": {"ωB97M-V": 2.41, "PBE0-D3(BJ)": 2.4, "r²SCAN-D4": 2.25, "B2GP-PLYP-D3(BJ)": 2.47}, "agreement": "They agree on its sign, and span 0.22 eV (9% of ωB97M-V's).", "of_which_eV": {"zero-point": -0.29, "spin–orbit": 0.0}}, {"dissociative attachment": "e⁻ + GaMe2(dmae) → GaMe(dmae) + CH3⁻", "eV": {"ωB97M-V": 3.27, "PBE0-D3(BJ)": 3.26, "r²SCAN-D4": 3.15, "B2GP-PLYP-D3(BJ)": 3.32}, "agreement": "They agree on its sign, and span 0.17 eV (5% of ωB97M-V's).", "of_which_eV": {"zero-point": -0.22, "spin–orbit": 0.0}}, {"ion pair": "e⁻ + GaMe2(dmae) → GaMe(dmae)⁺ + CH3⁻ + e⁻", "eV": {"ωB97M-V": 8.37, "PBE0-D3(BJ)": 8.38, "r²SCAN-D4": 8.35, "B2GP-PLYP-D3(BJ)": 8.35}, "agreement": "They agree on its sign, and span 0.03 eV (0% of ωB97M-V's).", "of_which_eV": {"zero-point": -0.16, "spin–orbit": 0.0}}]}, {"parts": [{"species": "GaMe2", "name": "dimethylgallium", "spins": {"GaMe2": "doublet", "GaMe2⁺": "singlet", "GaMe2⁻": "singlet"}, "in_ωB97M-V_eV": {"adiabatic ionisation energy": 5.89, "adiabatic electron affinity": 0.98}}, {"species": "dmae", "name": "2-dimethylaminoethoxyl radical", "spins": {"dmae": "doublet", "dmae⁺": "singlet", "dmae⁻": "singlet"}, "in_ωB97M-V_eV": {"adiabatic ionisation energy, to dmae⁺ (rearranged)": 4.69, "adiabatic electron affinity": 1.74}, "notes": ["dmae⁺ has 1 stretched or broken C–H bond (2.31 Å) and 1 new N–H contact at a bonding distance (1.03 Å).", "In the search's def2-SVP, the lowest form with the neutral's bonds is a triplet 3.1 eV higher, which may not be a minimum."]}], "thresholds": [{"bond dissociation energy at 0 K": "GaMe2(dmae) → GaMe2 + dmae", "eV": {"ωB97M-V": 4.71, "PBE0-D3(BJ)": 4.44, "r²SCAN-D4": 4.33, "B2GP-PLYP-D3(BJ)": 4.92}, "agreement": "They agree on its sign, and span 0.59 eV (13% of ωB97M-V's).", "of_which_eV": {"zero-point": -0.19, "spin–orbit": 0.0}}, {"dissociative ionisation": "e⁻ + GaMe2(dmae) → GaMe2⁺ + dmae + 2 e⁻", "eV": {"ωB97M-V": 10.6, "PBE0-D3(BJ)": 10.35, "r²SCAN-D4": 10.33, "B2GP-PLYP-D3(BJ)": 10.8}, "agreement": "They agree on its sign, and span 0.47 eV (4% of ωB97M-V's).", "of_which_eV": {"zero-point": -0.14, "spin–orbit": 0.0}, "dissociation_energy_of_GaMe2(dmae)⁺_into_these_in_ωB97M-V_eV": 2.62}, {"dissociative ionisation": "e⁻ + GaMe2(dmae) → GaMe2 + dmae⁺ (rearranged) + 2 e⁻", "eV": {"ωB97M-V": 9.4, "PBE0-D3(BJ)": 9.33, "r²SCAN-D4": 9.4, "B2GP-PLYP-D3(BJ)": 9.48}, "agreement": "They agree on its sign, and span 0.15 eV (2% of ωB97M-V's).", "of_which_eV": {"zero-point": -0.06, "spin–orbit": 0.0}, "dissociation_energy_of_GaMe2(dmae)⁺_into_these_in_ωB97M-V_eV": 1.42}, {"dissociative attachment": "e⁻ + GaMe2(dmae) → GaMe2⁻ + dmae", "eV": {"ωB97M-V": 3.74, "PBE0-D3(BJ)": 3.55, "r²SCAN-D4": 3.44, "B2GP-PLYP-D3(BJ)": 3.99}, "agreement": "They agree on its sign, and span 0.55 eV (15% of ωB97M-V's).", "of_which_eV": {"zero-point": -0.26, "spin–orbit": 0.0}}, {"dissociative attachment": "e⁻ + GaMe2(dmae) → GaMe2 + dmae⁻", "eV": {"ωB97M-V": 2.98, "PBE0-D3(BJ)": 2.87, "r²SCAN-D4": 2.83, "B2GP-PLYP-D3(BJ)": 3.1}, "agreement": "They agree on its sign, and span 0.27 eV (9% of ωB97M-V's).", "of_which_eV": {"zero-point": -0.24, "spin–orbit": 0.0}}, {"ion pair": "e⁻ + GaMe2(dmae) → GaMe2⁻ + dmae⁺ (rearranged) + e⁻", "eV": {"ωB97M-V": 8.42, "PBE0-D3(BJ)": 8.45, "r²SCAN-D4": 8.51, "B2GP-PLYP-D3(BJ)": 8.55}, "agreement": "They agree on its sign, and span 0.13 eV (2% of ωB97M-V's).", "of_which_eV": {"zero-point": -0.13, "spin–orbit": 0.0}}]}], "notes": ["In ωB97M-V the lowest dissociative ionisation here is e⁻ + GaMe2(dmae) → GaMe(dmae)⁺ + CH3 + 2 e⁻, at 8.42 eV. It's the lowest in the other methods too.", "In ωB97M-V the lowest dissociative attachment here is e⁻ + GaMe2(dmae) → GaMe(dmae)⁻ + CH3, at 2.41 eV. It's the lowest in the other methods too."]}, "structures": [{"species": "GaMe2(dmae)", "spin": "singlet", "in_ωB97X-D3(BJ)": {"parts": [{"part": "Ga", "count": 1, "Hirshfeld_charge_e": 0.45}, {"part": "Me", "count": 2, "distances_Å": {"Ga–C": 1.976}, "Hirshfeld_charge_e": -0.19}, {"part": "dmae", "count": 1, "distances_Å": {"Ga–O": 1.864, "Ga–N": 2.14}, "Hirshfeld_charge_e": -0.06}], "angles_degrees": {"C–Ga–C": [122], "C–Ga–N": [105, 107], "C–Ga–O": [113, 115], "N–Ga–O": [86]}, "zero_point_energy_eV": 5.951, "atoms_Å": "Ga 0.000 0.000 0.000; C 0.232 0.349 1.931; H -0.554 -0.123 2.540; H 1.211 -0.005 2.295; H 0.192 1.434 2.126; C 1.208 0.762 -1.369; H 1.044 1.849 -1.445; H 1.020 0.339 -2.370; H 2.272 0.610 -1.124; O -1.765 -0.167 -0.576; C -2.136 -1.452 -0.952; C -0.906 -2.298 -1.305; N 0.132 -2.119 -0.264; C 1.450 -2.569 -0.726; C -0.235 -2.800 0.987; H -2.718 -1.962 -0.154; H -2.795 -1.435 -1.843; H -1.152 -3.369 -1.428; H -0.476 -1.929 -2.249; H 1.451 -3.655 -0.931; H 2.202 -2.352 0.045; H 1.723 -2.028 -1.641; H 0.532 -2.601 1.748; H -1.192 -2.413 1.356; H -0.318 -3.890 0.829"}}, {"species": "GaMe2(dmae)⁺", "spin": "doublet", "⟨S²⟩_in_ωB97M-V": 0.76, "starts_relaxed": {"by the learned potential": 22, "by DFT": 3}, "in_ωB97X-D3(BJ)": {"parts": [{"part": "Ga", "count": 1, "Hirshfeld_charge_e": 0.55, "Hirshfeld_spin": 0.11}, {"part": "Me", "count": 1, "distances_Å": {"Ga–C": 1.938}, "Hirshfeld_charge_e": -0.02, "Hirshfeld_spin": 0.08}, {"part": "Me", "count": 1, "distances_Å": {"Ga–C": 2.31}, "Hirshfeld_charge_e": 0.21, "Hirshfeld_spin": 0.71}, {"part": "dmae", "count": 1, "distances_Å": {"Ga–O": 1.787, "Ga–N": 2.04}, "Hirshfeld_charge_e": 0.26, "Hirshfeld_spin": 0.11}], "angles_degrees": {"C–Ga–C": [101], "C–Ga–N": [105, 121], "C–Ga–O": [97, 138], "N–Ga–O": [90]}, "zero_point_energy_eV": 5.922, "atoms_Å": "Ga 0.000 0.000 0.000; C 0.789 0.758 1.600; H 0.256 0.368 2.480; H 1.852 0.490 1.672; H 0.693 1.853 1.585; C 1.206 1.082 -1.647; H 0.730 2.059 -1.506; H 0.922 0.525 -2.545; H 2.217 0.950 -1.248; O -1.572 0.023 -0.849; C -1.952 -1.239 -1.366; C -0.719 -2.122 -1.585; N 0.209 -1.984 -0.424; C 1.578 -2.436 -0.757; C -0.299 -2.720 0.762; H -2.666 -1.723 -0.675; H -2.472 -1.107 -2.328; H -0.987 -3.180 -1.734; H -0.170 -1.779 -2.475; H 1.578 -3.509 -1.005; H 2.238 -2.269 0.105; H 1.957 -1.872 -1.619; H 0.377 -2.553 1.612; H -1.303 -2.362 1.027; H -0.349 -3.799 0.547"}}], "run_times": ["ωB97X-D3(BJ) relaxations of a neutral species, with its vibrations, and its single points in four functionals and with spin–orbit coupling, and its ions at that structure, its Hartree–Fock orbitals and its dipole in small fields, in PySCF, 3 runs (16 to 25 atoms): 694 to 1,552 s each on 8 vCPUs (AMD EPYC, Intel Xeon).", "search over the ions' shapes, conformers and spins, with the learned potential OrbMol-v2, 5 runs (4 to 25 atoms): 24 to 146 s each on 4 vCPUs (AMD EPYC).", "ωB97X-D3(BJ) relaxations of a cation, with its vibrations, and its single points in four functionals and with spin–orbit coupling, in PySCF, 3 runs (16 to 25 atoms): 469 to 2,471 s each on 8 vCPUs (AMD EPYC, Intel Xeon).", "ωB97X-D3(BJ) relaxations of an anion, in PySCF (25 atoms): 617 s on 8 vCPUs (AMD EPYC).", "search over shapes, conformers and spins, with the learned potential OrbMol-v2 (21 atoms): 46 s on 4 vCPUs (AMD EPYC).", "ωB97X-D3(BJ) relaxations of an anion, with its vibrations, and its single points in four functionals and with spin–orbit coupling, in PySCF, 2 runs (16 to 21 atoms): 386 to 1,059 s each on 8 vCPUs (AMD EPYC).", "ωB97X-D3(BJ) relaxations of a neutral species, with its vibrations, and its single points in four functionals and with spin–orbit coupling, and its ions at that structure, its Hartree–Fock orbitals and its dipole in small fields, in PySCF, 2 runs (4 to 9 atoms): 35 to 284 s each on 4 vCPUs (AMD EPYC).", "ωB97X-D3(BJ) relaxations of a cation, with its vibrations, and its single points in four functionals and with spin–orbit coupling, in PySCF, 2 runs (4 to 9 atoms): 17 to 191 s each on 4 vCPUs (AMD EPYC).", "ωB97X-D3(BJ) relaxations of an anion, with its vibrations, and its single points in four functionals and with spin–orbit coupling, in PySCF, 2 runs (4 to 9 atoms): 29 to 321 s each on 4 vCPUs (AMD EPYC).", "ωB97X-D3(BJ) relaxations of a cation, with a single point in ωB97M-V, in PySCF (16 atoms): 28 s on 4 vCPUs (AMD EPYC)."]}